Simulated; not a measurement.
{"formula": "BaEr2CoO5", "space_group": "Immm", "property": "band gap and magnetic moments under pressure", "method": {"name": "r²SCAN+U (U = 2.3 eV on Co), from cells of slightly less and more volume with the shape and atoms relaxed, at 0 K", "program": "our DFT code", "known_error": "In our tests of r²SCAN on nine mostly stiff crystals without moments, the gap's dE/d ln V was on average 1.0 eV from the measured one and its dE/dP 7 meV per GPa, though a soft crystal's error per GPa can be many times that, and those tests say nothing of a magnet's slopes; none of those tests used our PAW files with 4f in the core."}, "notes": ["With 4f held in the core, the band edges are those of the other electrons, and the real crystal may have a 4f level between them.", "The remaining notes are on the crystal's structure and ground state.", "A real form can lie above another if it is made at high pressure or temperature. DFT can also misrank two forms, as r²SCAN puts rutile above anatase, and hcp Co above bcc.", "Er is calculated as trivalent, with its 4f electrons held in the core, so their moment and levels are left out. Its PAW file is pslibrary's, regenerated with an added f projector that was set by agreement with VASP.", "In our tests on oxides, the gap in r²SCAN with a U missed measured ones by 0.5 eV on average, and was about as often too wide as too narrow.", "r²SCAN+U can choose the wrong magnetic order, or give one to a crystal that really has none."], "structure": {"cell": {"a": 3.73, "b": 5.725, "c": 11.378}, "sites": [["Ba", "2a", 0, 0, 0], ["Er", "4j", 0.5, 0, 0.2963], ["Co", "2c", 0.5, 0.5, 0], ["O", "2d", 0.5, 0, 0.5], ["O", "8l", 0, 0.2405, 0.3478]], "relaxed_in": "r²SCAN+U (U = 2.3 eV on Co)", "starting_structure": "a measured one from the Crystallography Open Database"}, "values": {"gap_slope_with_pressure_meV_per_GPa": -27.2, "gap_slope_with_log_volume_eV": 4.05, "least_direct_gap_slope_with_log_volume_eV": 3.76, "log_moment_slope_with_log_volume": 0.06, "hydrostatic_bulk_modulus_GPa": 149}, "ground_state": {"method": "r²SCAN+U", "program": "our DFT code", "energy_above_hull_meV_per_atom": 17, "band_gap_eV": 2.42, "magnetic_order_without_4f_moments": "antiferromagnetic"}, "notes_on_the_results": {"notes": ["With 2% less and more volume (steps of 0.02 in ln V), and the shape and atoms relaxed, in the same magnetic order, the pressure changes by +3.11 and −2.85 GPa, which is a bulk modulus of 149 GPa. Each 1% of volume changes a by 0.30%, b by 0.36% and c by 0.34%.", "The r²SCAN+U gap changes by −88 meV when squeezed and by +74 meV when stretched, so dE/d ln V is 4.05 eV and dE/dP is −27.2 meV per GPa.", "The least direct gap changes by −76 meV when squeezed and by +74 meV when stretched, so its dE/d ln V is 3.76 eV and its dE/dP is −25.2 meV per GPa.", "The integral of the spin density's size, which is 0.33 μB per atom, changes by −0.12% when squeezed and by +0.12% when stretched, so d ln m/d ln V is 0.06.", "The remaining notes are on the crystal's structure and ground state.", "The crystal lies 17 meV per atom above another structure of this formula, a measured one (COD 2002618) in space group Pnma."]}, "run_times": {"this_property": ["Our DFT code, r²SCAN+U relaxation in a fixed cell, 7 runs (18 atoms, 200 k-points, spin-polarised): from 19 s (1 step) to 75 s (4 steps) on 16 vCPUs, summing to 4.5 min.", "Our DFT code, r²SCAN+U single point with band energies, 3 runs (18 atoms, 200 k-points, spin-polarised): from 23 s to 26 s (both of those: bands at 44 k-points) on 16 vCPUs (AMD EPYC), summing to 74 s.", "Together these used 91 vCPU-minutes."]}}